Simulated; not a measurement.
{"material": "amorphous SiO₂/largely crystalline HfO₂ with an oxide layer of 75% Bi and 25% La", "family": "dipole layers between amorphous silica and largely crystalline hafnia", "design": {"dopant": "La", "codopant": "Bi", "share": 75}, "added_cations_1e14_per_cm2": {"Bi": 5.44, "La": 1.81}, "method": "Learned potentials made this structure. NEP89 quenched the two films, and PET-MAD relaxed them, and then, with every mass set to 25 u, melted the middle of the stack at 5000 K, held it at 3200 K for 4.5 ps, cooled it to 1400 K in 9 ps and then to 100 K, and relaxed it. r²SCAN at 500 eV (PAW, Γ point, dipole correction) then relaxed it for up to 12 steps, towards 0.12 eV/Å. Atoms tagged 0 stayed where the potentials put them, and those tagged 2 moved as one body. The undoped stacks' and crystalline oxides' values were calculated beforehand in the DFT code, with the same PAW files. A threshold shift is the vacuum step of a blank, which is the same stack with a layer of HfO₂, less this stack's.", "check_against_measurements": "This method missed its check: for six elements, differences between mean shifts were 0.32 V off, where 0.25 was allowed and predicting no change gives 0.44. That supports a large change's direction, and not its size. The other quantities are unchecked. No measured shift was compared for Bi.", "limits": "There is no silicon channel, gate metal or fixed charge, and the layer was put at the interface by hand. The potentials have no explicit long-range electrostatics. PET-MAD's energies favour large dipoles more than r²SCAN's do, so it probably exaggerates differences between layers. The slab's free faces can set its gap. The melt's height is fixed by an assumed volume for each oxide, which the added thickness mostly repeats.", "note": "This is one small glass. Its step scatters from glass to glass by 0.6 to 1.2 V, depending on the layer, so only the mean of many is a prediction. A state's shares are as the DFT code divides it among the atoms, and another division would give other shares.", "zero_of_the_shifts": "The blank only adds HfO₂ to HfO₂, which should shift nothing, yet its vacuum step lies 0.26 ± 0.05 V from that of the stack with no layer, for an unknown cause. So the zero of these shifts is unsure by about that much, and those from the blank were mostly more negative than the measured ones.", "threshold_shift_of_all_cells_V": {"mean": -0.705, "standard_error": 0.06, "cells": 126, "mean_from_the_stack_with_no_layer": -0.448}, "r2SCAN": {"vacuum_step_hafnia_less_silica_eV": -0.024, "slab_gap_eV": 3.304, "highest_filled_state_shares": {"Si": 0.0, "O": 0.82, "Hf": 0.03, "Bi": 0.14, "La": 0.01}, "lowest_empty_state_shares": {"Si": 0.03, "O": 0.46, "Hf": 0.02, "Bi": 0.49, "La": 0.0}, "threshold_shift_V": -1.223, "largest_force_left_eV_per_angstrom": 0.425, "dopants": {"Bi": {"effective_coordination_number": 3.9, "oxygen_bond_angstrom": 2.211, "share_of_its_oxygens_on_Si": 0.36, "share_of_its_oxygens_on_Hf": 0.64}, "La": {"effective_coordination_number": 5.63, "oxygen_bond_angstrom": 2.473, "share_of_its_oxygens_on_Si": 0.4, "share_of_its_oxygens_on_Hf": 0.4}}, "Si_O_Si_bridges": 41, "oxygens_on_one_Si": 14, "O_O_bonds": 0}, "structure_from_the_learned_potentials": {"cell_angstrom": [10.5, 10.5, 30.0], "elements": "Si O O O O O O Si O Si O O Si O Si Si O O O O O O O Si O Si Si Si O Si O O Si O Si O O O Si Si O O O O O O Si Si O O O O O O Si Si O O O O O Si Si O O O O Si O Si O Si Hf O O Hf O O Hf Hf Hf O O Hf O O Hf O O O O O O Hf Hf O O Hf O O O O O O O O Hf O O Hf O O Hf Hf O O Hf O O O O O O Hf O Hf O O O Hf O O O Hf Hf Hf Hf O O O O O Hf Hf O O Bi O Bi O O O O Bi Bi O O O Bi La La O Bi O", "tags": "11101010101011101001100101010110001111101001011000011100110100110100000121111222111222112121221211121112111222122122121122212111121221212121222211111111111111111111", "positions_angstrom": [[9.746, 5.354, 12.193], [1.28, 8.971, 12.586], [3.885, 9.574, 19.711], [4.388, 4.452, 6.293], [3.568, 5.433, 12.781], [7.135, 4.186, 6.226], [2.977, 2.512, 12.261], [8.097, 5.47, 6.602], [6.577, 2.444, 12.465], [2.338, 1.19, 6.038], [7.573, 0.066, 11.861], [5.652, 2.505, 7.671], [5.804, 6.306, 9.299], [7.266, 6.603, 9.969], [0.778, 9.884, 13.874], [0.326, 8.301, 8.663], [1.762, 0.573, 14.285], [5.387, 7.601, 8.271], [7.51, 8.94, 7.204], [6.623, 1.575, 9.968], [5.112, 6.902, 15.46], [2.685, 3.723, 8.006], [7.8, 0.941, 7.795], [3.387, 1.409, 11.194], [9.202, 10.196, 5.649], [6.401, 1.156, 11.524], [0.176, 9.542, 5.98], [4.973, 6.02, 12.255], [9.549, 5.746, 5.901], [7.229, 3.84, 12.994], [9.734, 10.386, 13.42], [5.148, 8.707, 6.009], [6.307, 1.23, 8.442], [0.181, 9.492, 7.594], [1.186, 9.572, 11.085], [6.132, 4.991, 12.777], [9.366, 7.863, 9.293], [4.867, 6.15, 10.609], [8.768, 6.363, 9.439], [5.132, 10.328, 6.265], [8.502, 4.248, 12.059], [1.743, 5.409, 6.065], [5.978, 4.854, 8.507], [3.544, 1.984, 9.687], [0.517, 6.892, 7.872], [2.299, 0.222, 11.044], [8.603, 3.226, 15.846], [0.481, 6.482, 6.298], [0.49, 7.967, 5.513], [2.345, 2.781, 5.58], [3.814, 0.568, 5.72], [5.303, 7.471, 12.887], [1.41, 8.568, 9.825], [9.305, 6.627, 13.01], [2.765, 4.144, 6.435], [6.256, 7.944, 6.94], [9.77, 5.527, 10.465], [0.449, 8.934, 15.115], [8.501, 5.274, 8.177], [2.456, 3.589, 17.537], [6.557, 0.323, 5.603], [7.849, 10.387, 6.533], [5.278, 8.144, 14.4], [10.137, 10.066, 10.871], [1.267, 0.123, 5.408], [0.938, 2.573, 9.637], [5.297, 0.058, 7.891], [2.272, 2.344, 8.751], [1.971, 1.234, 7.621], [5.749, 4.013, 7.117], [7.004, 6.656, 6.322], [9.193, 0.35, 11.953], [9.818, 2.165, 24.157], [1.49, 0.45, 20.934], [7.074, 3.91, 20.84], [0.426, 5.582, 20.418], [7.314, 5.795, 18.942], [3.42, 3.914, 24.583], [1.978, 7.413, 23.062], [4.569, 5.662, 24.15], [2.364, 4.103, 13.521], [9.45, 1.902, 11.668], [4.444, 7.152, 20.311], [9.816, 5.664, 24.165], [5.818, 5.663, 22.565], [5.86, 0.412, 24.531], [8.286, 3.94, 19.049], [1.796, 3.894, 20.841], [8.669, 7.416, 24.592], [7.838, 3.917, 17.051], [8.672, 0.421, 24.591], [2.039, 5.203, 15.247], [8.67, 3.913, 24.587], [4.567, 9.16, 24.155], [0.185, 9.195, 20.553], [0.568, 9.158, 22.58], [7.753, 3.62, 14.487], [3.228, 4.19, 19.409], [8.593, 1.585, 16.06], [0.611, 3.916, 24.53], [1.717, 7.468, 20.982], [0.379, 6.744, 16.632], [7.129, 2.216, 18.908], [3.096, 9.161, 22.768], [1.076, 9.017, 18.795], [10.166, 3.69, 15.812], [0.879, 4.794, 16.96], [8.347, 2.166, 22.768], [0.612, 0.414, 24.53], [7.233, 7.415, 23.058], [4.337, 2.432, 18.922], [3.42, 7.412, 24.582], [9.819, 9.164, 24.167], [2.81, 7.994, 19.281], [8.346, 9.167, 22.781], [3.092, 5.663, 22.766], [5.708, 6.872, 17.407], [0.575, 2.163, 22.574], [6.917, 7.439, 21.011], [3.926, 9.052, 14.575], [0.566, 5.667, 22.578], [3.099, 2.162, 22.773], [5.861, 3.919, 24.53], [5.744, 2.321, 20.382], [3.421, 0.411, 24.586], [5.616, 8.975, 20.424], [9.434, 0.26, 20.489], [3.308, 2.874, 14.864], [4.9, 1.083, 16.267], [7.234, 0.416, 23.063], [3.565, 7.556, 17.446], [8.345, 5.666, 22.777], [5.86, 7.409, 24.526], [5.872, 5.725, 20.447], [7.231, 3.916, 23.058], [0.075, 1.866, 20.529], [4.567, 2.163, 24.162], [9.77, 7.312, 20.336], [5.821, 2.169, 22.58], [6.35, 0.372, 20.7], [0.61, 7.415, 24.54], [5.821, 9.159, 22.573], [1.982, 3.912, 23.057], [1.984, 0.412, 23.059], [8.885, 9.71, 17.323], [9.942, 5.158, 18.487], [9.088, 7.288, 18.117], [4.844, 0.69, 11.603], [4.464, 3.172, 16.696], [10.202, 2.155, 18.542], [4.841, 5.298, 18.468], [4.59, 4.082, 20.855], [0.603, 4.594, 12.587], [10.369, 0.679, 16.997], [3.938, 0.776, 14.316], [6.608, 9.019, 14.654], [7.576, 6.947, 16.492], [6.226, 8.576, 18.419], [2.318, 7.425, 15.642], [8.686, 8.007, 14.777], [6.835, 0.307, 17.524], [9.712, 3.828, 20.594], [9.47, 3.04, 9.966], [1.909, 5.779, 18.963]]}, "structure_after_r2SCAN": {"cell_angstrom": [10.5, 10.5, 30.0], "elements": "Si O O O O O O Si O Si O O Si O Si Si O O O O O O O Si O Si Si Si O Si O O Si O Si O O O Si Si O O O O O O Si Si O O O O O O Si Si O O O O O Si Si O O O O Si O Si O Si Hf O O Hf O O Hf Hf Hf O O Hf O O Hf O O O O O O Hf Hf O O Hf O O O O O O O O Hf O O Hf O O Hf Hf O O Hf O O O O O O Hf O Hf O O O Hf O O O Hf Hf Hf Hf O O O O O Hf Hf O O Bi O Bi O O O O Bi Bi O O O Bi La La O Bi O", "tags": "11101010101011101001100101010110001111101001011000011100110100110100000121111222111222112121221211121112111222122122121122212111121221212121222211111111111111111111", "positions_angstrom": [[9.489, 5.344, 12.228], [1.077, 8.803, 12.624], [3.053, 8.922, 19.658], [4.388, 4.452, 6.293], [3.164, 5.311, 12.645], [7.135, 4.186, 6.226], [2.769, 2.38, 12.116], [8.097, 5.47, 6.602], [6.438, 2.32, 12.429], [2.338, 1.19, 6.038], [7.412, -0.083, 11.813], [5.652, 2.505, 7.671], [5.728, 6.3, 9.3], [7.172, 6.646, 9.957], [0.449, 9.601, 13.929], [0.326, 8.301, 8.663], [1.312, 0.415, 14.282], [5.387, 7.601, 8.271], [7.51, 8.94, 7.204], [6.567, 1.532, 9.972], [4.408, 6.465, 15.381], [2.685, 3.723, 8.006], [7.8, 0.941, 7.795], [3.31, 1.266, 11.118], [9.202, 10.196, 5.649], [6.285, 1.045, 11.486], [0.176, 9.542, 5.98], [4.604, 5.905, 12.184], [9.549, 5.746, 5.901], [6.887, 3.78, 12.944], [9.393, 9.988, 13.483], [5.148, 8.707, 6.009], [6.307, 1.23, 8.442], [0.181, 9.492, 7.594], [1.066, 9.483, 11.155], [5.707, 4.813, 12.653], [9.306, 7.898, 9.196], [4.697, 6.136, 10.545], [8.676, 6.416, 9.422], [5.132, 10.328, 6.265], [8.172, 4.338, 12.112], [1.743, 5.409, 6.065], [5.978, 4.854, 8.507], [3.55, 1.855, 9.63], [0.517, 6.892, 7.872], [2.256, 0.044, 11.094], [7.881, 2.874, 15.792], [0.481, 6.482, 6.298], [0.49, 7.967, 5.513], [2.345, 2.781, 5.58], [3.814, 0.568, 5.72], [4.948, 7.301, 12.934], [1.33, 8.502, 9.885], [9.344, 6.47, 13.305], [2.765, 4.144, 6.435], [6.256, 7.944, 6.94], [9.579, 5.742, 10.602], [0.183, 8.678, 15.205], [8.501, 5.274, 8.177], [1.767, 3.083, 17.366], [6.557, 0.323, 5.603], [7.849, 10.387, 6.533], [4.734, 7.812, 14.498], [10.05, 10.071, 10.933], [1.267, 0.123, 5.408], [1.038, 2.444, 9.749], [5.297, 0.058, 7.891], [2.272, 2.344, 8.751], [1.971, 1.234, 7.621], [5.749, 4.013, 7.117], [7.004, 6.656, 6.322], [9.012, 0.177, 12.06], [8.93, 1.5, 24.104], [0.635, -0.193, 20.867], [6.226, 3.218, 20.739], [-0.413, 4.943, 20.377], [6.499, 5.16, 18.915], [2.532, 3.248, 24.53], [1.089, 6.747, 23.008], [3.68, 4.997, 24.096], [2.095, 3.84, 13.403], [9.32, 1.748, 12.08], [3.621, 6.501, 20.232], [8.928, 4.999, 24.112], [4.93, 4.998, 22.512], [4.972, -0.253, 24.478], [7.489, 3.181, 18.986], [0.936, 3.226, 20.757], [7.78, 6.75, 24.539], [7.011, 3.382, 17.015], [7.783, -0.244, 24.538], [1.351, 4.683, 15.076], [7.781, 3.248, 24.534], [3.678, 8.494, 24.102], [-0.648, 8.542, 20.501], [-0.321, 8.492, 22.527], [7.279, 3.623, 14.475], [2.388, 3.53, 19.355], [7.81, 1.226, 15.774], [-0.277, 3.25, 24.477], [0.898, 6.795, 20.915], [-0.287, 6.298, 16.421], [6.194, 1.561, 18.751], [2.207, 8.496, 22.714], [0.264, 8.336, 18.783], [9.47, 3.197, 15.953], [0.222, 4.418, 16.901], [7.459, 1.5, 22.715], [-0.277, -0.251, 24.477], [6.345, 6.749, 23.005], [3.425, 1.772, 18.892], [2.531, 6.747, 24.529], [8.93, 8.498, 24.114], [1.98, 7.339, 19.206], [7.458, 8.501, 22.728], [2.204, 4.998, 22.713], [4.932, 6.268, 17.348], [-0.314, 1.498, 22.521], [6.069, 6.787, 20.944], [3.373, 8.71, 14.592], [-0.322, 5.002, 22.525], [2.21, 1.496, 22.72], [4.972, 3.254, 24.477], [4.888, 1.639, 20.303], [2.532, -0.255, 24.533], [4.781, 8.344, 20.377], [8.6, -0.386, 20.416], [3.15, 2.685, 14.66], [4.143, 0.576, 16.205], [6.346, -0.25, 23.01], [2.793, 6.945, 17.36], [7.457, 5.0, 22.724], [4.971, 6.744, 24.473], [5.024, 5.069, 20.402], [6.343, 3.25, 23.005], [-0.769, 1.216, 20.499], [3.678, 1.497, 24.109], [8.916, 6.638, 20.439], [4.932, 1.504, 22.526], [5.527, -0.276, 20.706], [-0.278, 6.75, 24.486], [4.932, 8.493, 22.52], [1.094, 3.247, 23.004], [1.095, -0.254, 23.006], [8.242, 9.285, 16.922], [9.106, 4.646, 18.422], [8.026, 6.583, 18.354], [4.746, 0.558, 11.558], [3.862, 2.667, 16.757], [9.146, 1.615, 18.516], [4.043, 4.673, 18.414], [3.738, 3.436, 20.792], [0.217, 4.2, 12.221], [9.563, 0.423, 16.772], [3.457, 0.406, 14.206], [6.006, 8.662, 15.041], [6.821, 6.339, 16.478], [5.464, 7.953, 18.362], [1.7, 6.948, 15.474], [8.334, 7.616, 15.146], [6.094, -0.411, 17.206], [8.87, 3.206, 20.547], [9.731, 3.054, 10.514], [1.076, 5.139, 18.871]]}, "run_times": ["melt and quench of 2 cells with the learned potential PET-MAD, 64 runs (164 atoms): 2,636 to 8,797 s each on 4 vCPUs (AMD EPYC, Intel Xeon).", "r²SCAN relaxation, 127 runs (164 atoms): 116 to 1,249 s each on 16 vCPUs (AMD EPYC, Intel Xeon).", "HSE06 single point, 4 runs (164 atoms): 659 to 1,110 s each on 16 vCPUs (Intel Xeon)."]}